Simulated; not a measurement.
{"formula": "Zr2CoPdCu2In2", "space_group": "P-4m2", "property": "magnetocrystalline anisotropy and orbital moments", "method": {"name": "r²SCAN with spin–orbit coupling, in the projected form, by second variation, summed by tetrahedra", "program": "dft", "known_error": "On 20 ferromagnetic metals in our tests, given their measured structures and orders, it had the measured easy direction for 16 and the anisotropy constant within a factor of two for 10, but another order can reverse its sign. r²SCAN has no unique form for spins that can tilt. On 60 random magnets with small cells, in the DFT code but with smearing, older PAW data and coarser k-meshes, the spin–orbit part in its multicollinear form, which we trust less, differed from the projected form's by a median of 21%, and had the other sign for 6. In the projected form, second variation came within 10% of self-consistent runs for 56 of the 58 of those that had both."}, "notes": ["In the calculated order, spins are opposed in half of the Co–Co pairs at 4.53 Å and in all at 6.41 Å. The real crystal's pattern can be another.", "The anisotropy is for 0 K, and includes the dipolar energy. We haven't tested the orbital moments against measurements.", "The remaining notes are on the crystal's structure and ground state.", "r²SCAN puts the magnetic metals Cr, Fe and Co too low in energy beside many of their compounds, so one that has been made can seem unstable, most of all where that element is among its competing phases.", "r²SCAN can give a metal moments that are too large, or that the real one lacks, and can choose the wrong order."], "structure": {"cell": {"a": 4.533, "c": 6.467}, "sites": [["Zr", "2g", 0, 0.5, 0.2425], ["Co", "1a", 0, 0, 0], ["Pd", "1c", 0.5, 0.5, 0.5], ["Cu", "1b", 0.5, 0.5, 0], ["Cu", "1d", 0, 0, 0.5], ["In", "2g", 0, 0.5, 0.7559]], "relaxed_in": "r²SCAN", "starting_structure": "a calculated one from the Open Quantum Materials Database"}, "values": {"anisotropy_constant_MJ_per_m3": 0.019, "anisotropy_energy_meV_per_magnetic_atom": 0.015, "easy_axis": "a", "hard_axis": "b", "direction_is_clear_of_the_k_point_error": true, "orbital_moments_μB": {"spins along a": {"Zr": 0.0, "Co": 0.07}, "spins along c": {"Zr": -0.003, "Co": 0.067}}}, "ground_state": {"method": "r²SCAN", "program": "dft", "energy_above_hull_meV_per_atom": 9, "magnetic_order": "antiferromagnetic"}, "notes_on_the_results": {"notes": ["Spin–orbit coupling is added to the collinear state by second variation. In r²SCAN the spin moments within atomic spheres are Zr ±0.06 and 0.00; Co ±1.67 μB.", "The easiest direction is a. Spins along c cost 0.0154 meV per magnetic atom more, and along b, the hardest, 0.0215. The barrier between the first two is K = 0.0186 MJ/m³, to within about 0.0033 from the k-points and how they are summed. The order has less symmetry than the crystal, and this is for the domain whose spins are reversed by the shortest step along b and kept by that along a.", "In meV per magnetic atom, the energy along c less that along a is made of +0.0095 from spin–orbit coupling in second variation with smearing, +0.0027 from removing the smearing and +0.0032 from the dipolar fields between the atoms (without a sample's shape). Half the change in each element's spin–orbit energy is Zr +0.0048, Co +0.0195, Pd −0.0104, Cu +0.0038, In −0.0080. That splits what two elements cause together equally between them, and would add up to the first part if second order were exact.", "Orbital moments are means over a site's atoms, projected on orthogonalised (Löwdin) atomic orbitals, in second variation, and positive where parallel to the atom's spin.", "The dipolar part is summed over the spin density of the run without spin–orbit coupling. It leaves out each atom's field on itself, taking an atom to be all the points that lie nearest to it. With touching spheres as the atoms, it would be +0.0033 meV per magnetic atom, in place of +0.0032.", "In its projected form, r²SCAN sees the spin density only along the direction that is being tested, so a tilt of the spins away from that direction has no exchange field.", "The finest k-mesh has 1,024 points. The directions' energies are summed on it by tetrahedra, which have no smearing but converge more slowly with the k-mesh. The density, the spin and orbital moments and the elements' shares have a Gaussian smearing of 0.1 eV. The PAW data and the cutoff, of 561 eV, are the defaults of the DFT code."]}, "run_times": {"this_property": ["r²SCAN single point (16 atoms, 128 k-points, spin-polarised): 4.3 min on 8 vCPUs (Intel Xeon).", "NumPy and SciPy, dipolar sum over the spin density: 11 s on 8 vCPUs (Intel Xeon).", "r²SCAN single point with force-theorem magnetic anisotropy, continued from the converged state (16 atoms, 128 k-points, 1,024-point k-mesh for the non-self-consistent bands, spin-polarised): 12 min on 8 vCPUs (Intel Xeon).", "Together these used 2.2 vCPU-hours."]}}